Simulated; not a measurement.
{"material": "amorphous Al₄₆La₃₈Hf₁₆ oxide", "nominal_atomic_percent": {"Al": 17.83, "Hf": 6.2, "La": 14.73, "O": 61.24}, "how_its_cells_were_made": "The learned potential PET-MAD-S 1.6 cooled 6 melts of about 98 atoms (starting temperature 3500 to 4300 K) at 78 to 95 K/ps, with its pressure corrected to DFT's, to 45% of their starting temperature, and then to 300 K in a few ps. VASP, in r²SCAN+rVV10 without spin, then relaxed each glass's atoms and volume at 0 K. Springs kept the hot anions from pairing. So fast a quench leaves more disorder than a real glass has, and the composition may really crystallise or unmix.", "cell": "Number 3 of 6. One cell's values scatter about the glass's.", "atoms_in_the_cell": {"Al": 18, "Hf": 6, "La": 14, "O": 60}, "structure": {"method": "A learned potential's quench, last relaxed in r²SCAN+rVV10 by our DFT code.", "cubic_cell_side_angstrom": 11.06, "positions_angstrom": {"Al": [[5.89, 8.0, 8.94], [5.5, 10.18, 10.97], [8.26, 7.33, 6.38], [3.76, 6.89, 3.91], [7.55, 1.92, 3.66], [9.33, 4.52, 0.44], [10.11, 7.62, 10.7], [0.01, 6.25, 2.37], [10.72, 2.07, 3.0], [0.11, 9.34, 1.54], [6.13, 3.88, 1.33], [2.01, 2.82, 0.99], [3.9, 0.02, 4.9], [5.02, 10.89, 7.77], [1.49, 7.38, 8.8], [1.13, 10.31, 4.12], [8.29, 10.02, 1.2], [3.26, 9.24, 2.14]], "Hf": [[9.35, 10.3, 4.47], [2.61, 4.69, 7.11], [3.76, 8.17, 6.5], [8.17, 1.78, 7.08], [0.56, 7.33, 5.59], [2.06, 4.19, 3.89]], "La": [[10.38, 4.61, 8.42], [6.26, 9.19, 3.96], [3.4, 6.05, 0.41], [3.74, 2.41, 9.38], [10.83, 1.17, 10.51], [9.36, 4.43, 4.67], [5.12, 3.39, 5.14], [7.14, 6.9, 0.59], [6.33, 5.18, 7.87], [4.52, 1.21, 1.95], [0.94, 1.6, 6.53], [2.45, 10.14, 9.67], [7.4, 1.75, 10.39], [9.79, 9.79, 8.09]], "O": [[0.33, 3.2, 4.18], [2.75, 3.2, 5.59], [7.66, 0.18, 3.82], [10.61, 6.64, 4.02], [7.48, 2.7, 5.27], [9.46, 0.31, 6.19], [5.29, 2.76, 0.25], [10.99, 8.0, 9.27], [1.58, 3.18, 8.09], [4.73, 10.07, 6.03], [1.56, 9.55, 2.59], [7.65, 4.06, 0.51], [9.99, 7.11, 6.81], [2.6, 7.77, 10.07], [7.23, 7.68, 7.81], [0.0, 7.57, 1.17], [2.89, 2.9, 2.53], [5.48, 5.48, 1.48], [1.83, 8.26, 7.29], [2.49, 7.78, 4.82], [3.86, 5.17, 4.15], [8.96, 0.54, 0.58], [3.95, 6.33, 7.2], [5.62, 6.39, 9.69], [3.8, 7.61, 2.31], [0.54, 0.01, 8.4], [3.92, 9.96, 0.68], [2.22, 0.07, 5.15], [9.82, 5.1, 2.0], [7.73, 5.71, 5.92], [5.03, 7.55, 4.96], [4.47, 3.79, 7.56], [9.31, 6.05, 10.51], [8.27, 8.78, 5.33], [5.26, 0.25, 9.65], [0.05, 9.28, 5.06], [9.91, 3.12, 6.72], [6.29, 2.85, 2.78], [1.63, 5.56, 2.43], [1.4, 5.7, 8.44], [1.32, 5.4, 5.67], [6.54, 11.01, 1.05], [10.99, 0.52, 3.82], [6.29, 8.77, 10.43], [3.39, 0.6, 7.89], [7.6, 3.3, 8.36], [8.9, 0.81, 8.79], [9.07, 2.55, 3.13], [7.29, 8.65, 2.05], [2.53, 1.36, 0.07], [4.66, 9.05, 8.24], [4.09, 10.2, 3.34], [0.4, 2.37, 1.47], [2.51, 4.06, 10.93], [9.7, 9.75, 2.44], [4.78, 1.38, 4.36], [0.61, 10.14, 0.11], [10.01, 3.42, 10.32], [8.93, 8.87, 10.96], [6.44, 0.8, 7.28]]}}, "density": {"method": "The volume that VASP's r²SCAN+rVV10 gave after the learned potential's quench.", "known_error": "It was 4% from the measured density (root mean square) in 45 oxide glasses and dense films.", "g_per_cm3": 5.48}, "thermal_conductivity": {"method": "Calculated by the harmonic theory of Allen and Feldman, in r²SCAN+rVV10 without spin, by our plane-wave PAW DFT code. That relaxed the cell's atoms again at its volume, to 0.003 eV/Å, and found its force constants by perturbation theory, at 500 eV and Γ. They were interpolated to 4×4×4 wavevectors, with the long-ranged forces of the Born charges. A mode's diffusivity sums its couplings to the others by the heat flux, and we gave that sum's delta function a Gaussian's standard deviation of 1.2 meV, which is four spacings of the lower half of the modes. The modes have Bose–Einstein statistics, and the structure is frozen at every temperature. Anharmonicity, the long free paths of sound waves, any electrons' heat and a film's interfaces are left out.", "known_error": "It usually reads low, and it failed its check on films. For about 55 bulk oxide glasses at room temperature, it gave a median 0.8 of the measured value, and 0.65 to 1.1 for eight in ten. About a quarter of those were measured as diffusivities, which we multiplied by our own heat capacities. For 19 oxide and nitride films the median was 0.8 too, but that range was 0.5 to 1.6, and it predicted the changes between one laboratory's films no better than assuming none. In–Zn and In–Ga–Zn oxides read 0.45 to 0.75, and no oxide of Hf or Zr could be checked. Other temperatures are nearly unchecked, and the cold values can be much lower still, as Si₃N₄'s was at 100 K.", "at_300_k_w_per_m_k": 0.78, "along_x_y_and_z_at_300_k_w_per_m_k": [0.787, 0.792, 0.761], "by_temperature_w_per_m_k": {"100 K": 0.377, "150 K": 0.531, "200 K": 0.643, "250 K": 0.723, "300 K": 0.78, "400 K": 0.851, "500 K": 0.891, "600 K": 0.915}}, "dielectric_response": {"method": "Perturbation theory in r²SCAN+rVV10 by our DFT code, on a shifted 2×2×2 mesh, with the ions' part from the harmonic modes at Γ. One soft mode can dominate that part in a cell.", "known_error": "These weren't themselves checked against measurements. In 356 oxide cells both constants were a median 2% above those of a method in VASP, whose static constant erred by about 25% against measured oxides. That one was 1.6 to 1.8 times too high for five of nine films with much La or Zr, and only 0.4 to 0.6 of the four highest measured constants, those of Nb₂O₅, SrTa₂O₆, LaLuO₃ and a bismuth borate.", "electronic_dielectric_constant": 3.56, "static_dielectric_constant": 17.4, "mean_born_charges_e": {"Al": 2.74, "Hf": 4.71, "La": 4.02, "O": -2.23}}, "run_times": ["r²SCAN+rVV10 relaxation, perturbation theory with a field and Allen–Feldman sums in our DFT code (98 atoms): 490 s on 16 vCPUs (AMD EPYC)."]}